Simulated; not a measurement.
{"formula": "ZnTe", "space_group": "P6_3mc", "property": "Seebeck coefficient against doping and temperature", "of": {"carriers": "holes"}, "method": {"name": "Boltzmann equation at a constant relaxation time, on r²SCAN's bands with spin–orbit coupling and without rVV10", "program": "The DFT code and BoltzTraP2 26.3.1", "known_error": "In our only tests with gaps over 1 eV in r²SCAN, on three oxides and TiCoSb, whose gaps reach 2.2 eV, it fell short of all 14 measured coefficients, typically by a third. Our checks add no k-points between the lines that a note describes, so a value can occasionally be off by several times what they show, above all where many bands cross near an edge, as in a supercell."}, "notes": ["Each mass is that of one parabolic band with as many holes and the same conductivity or Seebeck coefficient.", "The values without an axis are for grains of all orientations side by side.", "While one sign of carrier conducts, the coefficient depends on how the relaxation time changes with energy, and not on its length. The second set of values has scattering in proportion to the density of states, which in doped crystals missed measurements by more, nearly always falling short, and sometimes had the wrong sign.", "The highest power factor is sought among the dopings of 10¹⁷ to 10²¹ per cm³ that give the coefficient the carriers' own sign, and leave the Fermi level within 0.5 eV of the gap.", "Doping only moves the Fermi level in the static crystal's bands, which is crude at 10²¹ per cm³. Phonon drag and polarons are left out, and whether the crystal can be so doped or so heated isn't calculated.", "The remaining notes are on the crystal's structure and ground state.", "A crystal with this formula and space group has been made, but this one began from another, predicted structure, and needn't have the same arrangement of atoms.", "The gap in r²SCAN+rVV10 is typically 20 to 30% too narrow, by our tests.", "With spin–orbit coupling a gap in r²SCAN+rVV10 is usually too narrow, so it needn't be nearer the real one than the gap without."], "structure": {"cell": {"a": 4.297, "c": 28.127}, "sites": [["Zn", "2a", 0, 0, 0], ["Zn", "2b", "1/3", "2/3", 0.1248], ["Zn", "2b", "1/3", "2/3", 0.3752], ["Zn", "2b", "1/3", "2/3", 0.7499], ["Te", "2a", 0, 0, 0.0936], ["Te", "2b", "1/3", "2/3", 0.2184], ["Te", "2b", "1/3", "2/3", 0.4687], ["Te", "2b", "1/3", "2/3", 0.8438]], "relaxed_in": "r²SCAN+rVV10", "starting_structure": "a guess, made by putting other elements into another crystal's structure, and relaxing or resizing it with learned potentials"}, "values": {"net_doping_per_cm3": [1e+18, 1e+19, 1e+20, 1e+21], "seebeck_coefficient_microvolt_per_K": {"300 K": [447, 256, 95, 25], "600 K": [543, 346, 164, 50], "900 K": [599, 402, 212, 75]}, "seebeck_coefficient_with_scattering_by_density_of_states_microvolt_per_K": {"300 K": [372, 192, 61, 8], "600 K": [481, 287, 115, 15], "900 K": [537, 341, 156, 26]}, "seebeck_coefficient_by_axis_microvolt_per_K": {"a": {"300 K": [443, 254, 98, 28], "600 K": [544, 348, 166, 54], "900 K": [602, 404, 216, 81]}, "c": {"300 K": [null, null, null, null], "600 K": [null, null, null, null], "900 K": [null, null, null, null]}}, "conductivity_over_relaxation_time_1e18_per_ohm_m_s": {"300 K": [0.05, 0.49, 4.5, 31], "600 K": [0.045, 0.45, 4.2, 30], "900 K": [0.041, 0.41, 3.9, 30]}, "conductivity_over_relaxation_time_by_axis_1e18_per_ohm_m_s": {"a": {"300 K": [0.054, 0.52, 4.8, 35], "600 K": [0.048, 0.47, 4.5, 34], "900 K": [0.044, 0.44, 4.2, 33]}, "c": {"300 K": [null, null, null, null], "600 K": [null, null, null, null], "900 K": [null, null, null, null]}}, "undoped_seebeck_coefficient_microvolt_per_K": {"900 K": -583}, "undoped_seebeck_coefficient_with_scattering_by_density_of_states_microvolt_per_K": {"900 K": -889}, "undoped_seebeck_coefficient_by_axis_microvolt_per_K": {"a": {"900 K": -587}, "c": {"900 K": -573}}, "undoped_conductivity_over_relaxation_time_1e18_per_ohm_m_s": {"900 K": 0.00016}, "undoped_conductivity_over_relaxation_time_by_axis_1e18_per_ohm_m_s": {"a": {"900 K": 0.00017}, "c": {"900 K": 0.00015}}, "undoped_carriers_of_each_sign_per_cm3": {"900 K": 810000000000000.0}, "fermi_level_below_the_valence_band_top_eV": {"300 K": [-0.06, 0.0, 0.1, 0.41], "600 K": [-0.19, -0.07, 0.08, 0.4], "900 K": [-0.34, -0.16, 0.04, 0.39]}, "conductivity_mass_in_electron_masses": {"300 K": [0.56, 0.57, 0.63, 0.91], "600 K": [0.63, 0.63, 0.67, 0.93], "900 K": [0.69, 0.69, 0.72, 0.95]}, "seebeck_mass_in_electron_masses": {"300 K": [0.7, 0.71, 0.73, 0.85], "600 K": [0.73, 0.73, 0.75, 0.84], "900 K": [0.76, 0.76, 0.77, 0.87]}, "highest_power_factor_over_relaxation_time_1e10_W_per_m_K2_s": {"300 K": 4.4, "600 K": 11, "900 K": 20}, "doping_at_that_power_factor_per_cm3": {"300 K": 4e+19, "600 K": 1e+20, "900 K": 3e+20}, "seebeck_coefficient_at_that_power_factor_microvolt_per_K": {"300 K": 144, "600 K": 140, "900 K": 142}, "gap_of_these_bands_eV": 1.61}, "ground_state": {"method": "r²SCAN+rVV10", "program": "dft", "energy_above_hull_meV_per_atom": 0, "magnetic_order": "none"}, "notes_on_the_results": {"notes": ["The bands have a gap of 1.61 eV, against a gap of 1.88 eV without spin–orbit coupling.", "The sums count the calculated bands' states within 1.2 eV of the band edges, with BoltzTraP2's limit on the Fermi function's argument (fd._FD_XMAX) set to 60. For the second set, our script finds the mean squared velocity at each energy in bins of 0.005 meV, on up to eight randomly shifted k-meshes.", "BoltzTraP2 interpolated the bands from 125 k-points that symmetry leaves distinct, and misses further points near the edges by about 2 meV. The crystal's lattice planes lie up to 28.1 Å apart, so each k-point near a band edge was put on a line of 16 across the zone, at right angles to those planes. As a check, the sums were repeated with lines of half as many, and with a Fourier series that is smoother from one line to the next, each time with other random shifts. That changes the given tables of Seebeck coefficients and conductivities by 5% or less, with a coefficient's size taken as at least 86 μV/K and at most 500. Any that it changes by over 5%, or doesn't give, is null, as is an axis's coefficient wherever its conductivity is. So is any mass or power factor that rests on one, or itself changes by over 10%, or whose best doping isn't settled.", "The undoped values hang on the gap, and the coefficient above all on the assumption that electrons and holes have the same relaxation time. At 900 K they hold only for a perfect crystal, since a real one's defects can outnumber so few carriers. At 300 and 600 K so few carriers cross the gap that they aren't given."]}, "run_times": {"this_property": ["r²SCAN single point, 2 runs (16 atoms): 14 s (27 k-points) and 42 s (162 k-points) on 4 vCPUs (AMD EPYC).", "r²SCAN single point with band energies (16 atoms, 27 k-points, bands at 32 k-points): 18 s on 16 vCPUs (AMD EPYC).", "r²SCAN single point with band energies (16 atoms, 27 k-points, bands at 3 k-points): 12 s on 4 vCPUs (AMD EPYC).", "r²SCAN+SOC single point with band energies, 3 runs (16 atoms, 27 k-points): from 23 s (bands at 7 k-points) to 80 s (bands at 24 k-points) on 16 vCPUs (Intel Xeon), summing to 2.7 min.", "r²SCAN+SOC single point with band energies (16 atoms, 27 k-points, bands at 86 k-points): 94 s on 16 vCPUs (Intel Xeon).", "BoltzTraP2, band interpolation and Boltzmann transport, 3 runs (16 atoms, 44 bands): from 29 s (73 irreducible k-points) to 1.9 min (125 irreducible k-points) on 4 vCPUs (AMD EPYC), summing to 4.0 min.", "Together these used 93 vCPU-minutes."]}}